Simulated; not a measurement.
{"formula": "Hf2As", "space_group": "Pnma", "property": "plasma frequency and Fermi velocity", "method": {"name": "r²SCAN", "program": "The DFT code and BoltzTraP2 26.3.1", "known_error": "In our tests on 28 metals, its plasma frequencies missed the measured ones by 13% in the median and were mostly too high, most of all in the magnets Fe and FeSn, at 1.7 and 2.6 times the measured."}, "notes": ["BoltzTraP2 interpolated the bands from 400 irreducible k-points. The sums over the Fermi surface are at 300 K, without spin–orbit coupling. The plasma frequency is Drude's, unscreened. All electrons are taken to have one mean free path λ, which isn't calculated. Correlations that make electrons heavier are left out."], "caution": "The crystal's structure or ground state is in some doubt; see the notes after the results.", "structure": {"cell": {"a": 7.213, "b": 3.576, "c": 8.963}, "sites": [["Hf", "4c", 0.0187, 0.25, 0.168], ["Hf", "4c", 0.1478, 0.25, 0.5627], ["As", "4c", 0.2734, 0.25, 0.8492]], "relaxed_in": "r²SCAN", "starting_structure": "a calculated one from the Alexandria database"}, "values": {"plasma_frequency_eV": 3.19, "rms_fermi_velocity_1e5_m_per_s": 3.88, "resistivity_times_mean_free_path_1e-16_ohm_m2": 19.2, "lowest_plasma_frequency_eV": 2.21, "highest_plasma_frequency_eV": 4.21, "resistivity_times_mean_free_path_along_best_axis_1e-16_ohm_m2": 11.0, "resistivity_times_mean_free_path_along_worst_axis_1e-16_ohm_m2": 38.4}, "ground_state": {"method": "r²SCAN", "program": "dft", "energy_above_hull_meV_per_atom": 37, "magnetic_order": "none"}, "notes_on_the_results": {"notes": ["The plasma frequency is 4.21 eV along b, 2.83 along c and 2.21 along a, with a root mean square of 3.19. On their own k-mesh, these sums have 0.50 states per eV and atom at the Fermi level.", "The resistivity times λ is 11.0 × 10⁻¹⁶ Ω m² along b, 25.4 along c and 38.4 along a, with a harmonic mean of 19.2.", "The remaining notes are on the crystal's structure and ground state.", "The crystal lies 37 meV per atom above another structure of this formula, one from the Materials Project in space group Pnnm."]}, "run_times": {"this_property": ["r²SCAN single point with band energies, 5 runs (12 atoms, 192 k-points): from 22 s (bands at 168 k-points) to 91 s (bands at 320 k-points) on 16 vCPUs (Intel Xeon), summing to 4.3 min.", "BoltzTraP2, band interpolation and Boltzmann transport, 3 runs (12 atoms, 7 bands): from 3 s (168 irreducible k-points) to 5 s (69 irreducible k-points) on 4 vCPUs (AMD EPYC), summing to 12 s.", "Together these used 69 vCPU-minutes."]}}